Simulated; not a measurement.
{"series": "Guests on Se's site in PbSe (Fm-3m)", "what_changes": "the guest", "about": "These values are gathered from the members' own records, and the series may have further members that aren't given here. A pair of members is compared in the methods that have both. The methods disagree on it if two put it in opposite orders, each by more than any stated margin, and it's otherwise too close to tell if one is within that margin. Signs are counted likewise. A percentage is null where the mean size is within the margin. Agreement between methods doesn't show that they're right.", "quantities": [{"quantity": "the donor level, at which it stops being positive, in eV below the conduction-band bottom", "methods_and_checks": ["Each member is one guest atom in a supercell at one k-point, corrected for the cell's size, and usually by a larger cell in r²SCAN, which in narrow gaps has four. With VASP its structures were searched for in PBEsol and relaxed in r²SCAN, with rVV10 where that is named. The hybrids HSE06 and DD-RSH-CAM, in our DFT code, start mainly from those and from each other's, and r²SCAN's levels are set against HSE06's band edges, so the three aren't independent. Spin–orbit coupling is left out. Where an element has several sites, members may be on different ones. A value that isn't settled is left out, and the members' own records have further doubts. On 104 measured levels r²SCAN was 14% of the gap off on average, which passed our mark. It missed on 3d metals on a site and in Ge. On 105 measured levels HSE06 was 13% of the gap off on average, which passed our mark. It missed on 3d metals on a site, on interstitials and in Ge. On 98 measured levels DD-RSH-CAM was 16% of the gap off on average, which passed our mark. It missed on 3d metals on a site, on interstitials, in Ge, on single acceptors, on interstitial hydrogen and on 3d metals. The tests of the method as it's run here weren't blind: the calculation, and our rules for which values count, were refined after results on those cases had been seen, though nothing was fitted to them. In earlier blind tests against measurement, all three passed our mark on hydrogen and missed it on single donors, and r²SCAN passed it on 3d metals and missed it on single acceptors. A level in the gap is never negative, so the tally of signs says nothing here."], "members": [{"member": "H", "note": "A hydrogen-like model gives it in each method.", "r²SCAN+rVV10": 0.0, "HSE06": 0.0, "DD-RSH-CAM": 0.0}, {"member": "B", "note": "It is (+1/−3) in HSE06 and DD-RSH-CAM. It isn't settled in r²SCAN+rVV10.", "HSE06": 0.33, "DD-RSH-CAM": 0.25}, {"member": "C", "note": "None is counted, though there may be one, in each method."}, {"member": "N", "note": "None was found in each method."}, {"member": "O", "note": "None was found in each method."}, {"member": "F", "note": "A hydrogen-like model gives it in each method.", "r²SCAN+rVV10": 0.0, "HSE06": 0.0, "DD-RSH-CAM": 0.0}, {"member": "P", "note": "None was found in each method."}, {"member": "S", "note": "None was found in each method."}, {"member": "Cl", "note": "A hydrogen-like model gives it in each method.", "r²SCAN+rVV10": 0.0, "HSE06": 0.0, "DD-RSH-CAM": 0.0}, {"member": "As", "note": "None was found in each method."}, {"member": "Br", "note": "A hydrogen-like model gives it in each method.", "r²SCAN+rVV10": 0.0, "HSE06": 0.0, "DD-RSH-CAM": 0.0}, {"member": "Sn", "note": "It is (+4/0) in r²SCAN+rVV10. It is (+4/−2) in HSE06 and DD-RSH-CAM.", "r²SCAN+rVV10": 0.44, "HSE06": 0.38, "DD-RSH-CAM": 0.33}, {"member": "Sb", "note": "None was found in each method."}, {"member": "Te", "note": "None was found in each method."}, {"member": "I", "note": "A hydrogen-like model gives it in each method.", "r²SCAN+rVV10": 0.0, "HSE06": 0.0, "DD-RSH-CAM": 0.0}, {"member": "Bi", "note": "None was found in each method."}], "agreement": {"margin": 0.05, "all methods": {"on_each_member's_sign": {"agree": 2, "disagree": 0, "too_close_to_tell": 5}, "on_each_pair's_order": {"agree": 10, "disagree": 0, "too_close_to_tell": 11}}, "DD-RSH-CAM against HSE06": {"on_each_member's_sign": {"agree": 2, "disagree": 0, "too_close_to_tell": 5}, "on_each_pair's_order": {"agree": 10, "disagree": 0, "too_close_to_tell": 11}, "mean_difference": -0.0186, "mean_absolute_difference_as_percent_of_the_mean_size": 18.3, "mean_absolute_difference_in_changes_between_members_as_percent_of_their_mean_size": 18.9}, "r²SCAN+rVV10 against HSE06": {"on_each_member's_sign": {"agree": 1, "disagree": 0, "too_close_to_tell": 5}, "on_each_pair's_order": {"agree": 5, "disagree": 0, "too_close_to_tell": 10}, "mean_difference": 0.01, "mean_absolute_difference_as_percent_of_the_mean_size": 15.8, "mean_absolute_difference_in_changes_between_members_as_percent_of_their_mean_size": 15.8}}}, {"quantity": "the acceptor level, at which it turns negative, in eV above the valence-band top", "methods_and_checks": ["Each member is one guest atom in a supercell at one k-point, corrected for the cell's size, and usually by a larger cell in r²SCAN, which in narrow gaps has four. With VASP its structures were searched for in PBEsol and relaxed in r²SCAN, with rVV10 where that is named. The hybrids HSE06 and DD-RSH-CAM, in our DFT code, start mainly from those and from each other's, and r²SCAN's levels are set against HSE06's band edges, so the three aren't independent. Spin–orbit coupling is left out. Where an element has several sites, members may be on different ones. A value that isn't settled is left out, and the members' own records have further doubts. On 104 measured levels r²SCAN was 14% of the gap off on average, which passed our mark. It missed on 3d metals on a site and in Ge. On 105 measured levels HSE06 was 13% of the gap off on average, which passed our mark. It missed on 3d metals on a site, on interstitials and in Ge. On 98 measured levels DD-RSH-CAM was 16% of the gap off on average, which passed our mark. It missed on 3d metals on a site, on interstitials, in Ge, on single acceptors, on interstitial hydrogen and on 3d metals. The tests of the method as it's run here weren't blind: the calculation, and our rules for which values count, were refined after results on those cases had been seen, though nothing was fitted to them. In earlier blind tests against measurement, all three passed our mark on hydrogen and missed it on single donors, and r²SCAN passed it on 3d metals and missed it on single acceptors. A level in the gap is never negative, so the tally of signs says nothing here."], "members": [{"member": "H", "note": "None is counted, though there may be one, in each method."}, {"member": "B", "note": "It is (+1/−3) in HSE06 and DD-RSH-CAM. It isn't settled in r²SCAN+rVV10.", "HSE06": 0.39, "DD-RSH-CAM": 0.28}, {"member": "C", "note": "A hydrogen-like model gives it in each method.", "r²SCAN+rVV10": 0.0, "HSE06": 0.0, "DD-RSH-CAM": 0.0}, {"member": "N", "note": "A hydrogen-like model gives it in each method.", "r²SCAN+rVV10": 0.0, "HSE06": 0.0, "DD-RSH-CAM": 0.0}, {"member": "O", "note": "None was found in each method."}, {"member": "F", "note": "None is counted, though there may be one, in each method."}, {"member": "P", "note": "A hydrogen-like model gives it in each method.", "r²SCAN+rVV10": 0.0, "HSE06": 0.0, "DD-RSH-CAM": 0.0}, {"member": "S", "note": "None was found in each method."}, {"member": "Cl", "note": "None is counted, though there may be one, in each method."}, {"member": "As", "note": "A hydrogen-like model gives it in each method.", "r²SCAN+rVV10": 0.0, "HSE06": 0.0, "DD-RSH-CAM": 0.0}, {"member": "Br", "note": "None is counted, though there may be one, in each method."}, {"member": "Sn", "note": "It is (+4/−2) in HSE06 and DD-RSH-CAM.", "r²SCAN+rVV10": 0.3, "HSE06": 0.34, "DD-RSH-CAM": 0.21}, {"member": "Sb", "note": "A hydrogen-like model gives it in r²SCAN+rVV10 and DD-RSH-CAM. A spread carrier makes it less sure in HSE06.", "r²SCAN+rVV10": 0.0, "HSE06": 0.03, "DD-RSH-CAM": 0.0}, {"member": "Te", "note": "None was found in each method."}, {"member": "I", "note": "None is counted, though there may be one, in each method."}, {"member": "Bi", "note": "A hydrogen-like model gives it in r²SCAN+rVV10. A spread carrier makes it less sure in HSE06 and DD-RSH-CAM.", "r²SCAN+rVV10": 0.0, "DD-RSH-CAM": 0.08}]}, {"quantity": "formation energy from the elements at 0 K, with the Fermi level in mid-gap, in eV", "methods_and_checks": ["The guest comes from its element at 0 K, and any atom that it replaces returns to its own, so no compound limits their chemical potentials. The Fermi level is in the middle of HSE06's gap, and each method has its own lowest charge there. The elements have r²SCAN's structures and magnetic orders in each method, but for weak moments and moves worth under 0.05 eV, and any change that r²SCAN found in a larger supercell is added in each. Unless it's noted otherwise, the r²SCAN and rev-vdW-DF2 values are VASP's, shifted by our DFT code's difference from it on single points in r²SCAN. The HSE06 value comes from the same code and supercells as its levels, with no dispersion forces. The rev-vdW-DF2 value comes from single points in VASP on r²SCAN's structures and spins, at each charge within 0.5 eV of the lowest in r²SCAN. HSE06's and rev-vdW-DF2's formation energies haven't been checked against measurements."], "members": [{"member": "H", "r²SCAN+rVV10": 2.45, "HSE06": 2.2, "rev-vdW-DF2": 2.32}, {"member": "B", "note": "The charge in mid-gap is −3 in r²SCAN+rVV10, +1 in HSE06, −3 in rev-vdW-DF2.", "r²SCAN+rVV10": 5.01, "HSE06": 4.87, "rev-vdW-DF2": 4.6}, {"member": "C", "r²SCAN+rVV10": 5.47, "HSE06": 5.64, "rev-vdW-DF2": 5.08}, {"member": "N", "r²SCAN+rVV10": 3.44, "HSE06": 3.7, "rev-vdW-DF2": 3.23}, {"member": "O", "r²SCAN+rVV10": -0.23, "HSE06": -0.06, "rev-vdW-DF2": -0.37}, {"member": "F", "r²SCAN+rVV10": -1.88, "HSE06": -1.9, "rev-vdW-DF2": -1.87}, {"member": "Si", "r²SCAN+rVV10": 3.17, "rev-vdW-DF2": 2.84}, {"member": "P", "r²SCAN+rVV10": 1.52, "HSE06": 1.51, "rev-vdW-DF2": 1.35}, {"member": "S", "r²SCAN+rVV10": 0.03, "HSE06": 0.05, "rev-vdW-DF2": -0.01}, {"member": "Cl", "r²SCAN+rVV10": -0.91, "HSE06": -0.72, "rev-vdW-DF2": -0.88}, {"member": "Ge", "r²SCAN+rVV10": 2.77, "rev-vdW-DF2": 2.44}, {"member": "As", "r²SCAN+rVV10": 1.33, "HSE06": 1.34, "rev-vdW-DF2": 1.21}, {"member": "Br", "r²SCAN+rVV10": -0.35, "HSE06": -0.38, "rev-vdW-DF2": -0.29}, {"member": "Sn", "r²SCAN+rVV10": 2.96, "HSE06": 3.0, "rev-vdW-DF2": 2.63}, {"member": "Sb", "r²SCAN+rVV10": 1.71, "HSE06": 1.67, "rev-vdW-DF2": 1.65}, {"member": "Te", "r²SCAN+rVV10": 0.5, "HSE06": 0.47, "rev-vdW-DF2": 0.52}, {"member": "I", "r²SCAN+rVV10": 0.31, "HSE06": 0.29, "rev-vdW-DF2": 0.33}, {"member": "Bi", "r²SCAN+rVV10": 2.1, "HSE06": 2.08, "rev-vdW-DF2": 1.94}], "agreement": {"margin": 0.1, "all methods": {"on_each_member's_sign": {"agree": 16, "disagree": 0, "too_close_to_tell": 2}, "on_each_pair's_order": {"agree": 152, "disagree": 0, "too_close_to_tell": 1}}, "rev-vdW-DF2 against r²SCAN+rVV10": {"on_each_member's_sign": {"agree": 17, "disagree": 0, "too_close_to_tell": 1}, "on_each_pair's_order": {"agree": 152, "disagree": 0, "too_close_to_tell": 1}, "mean_difference": -0.149, "mean_absolute_difference_as_percent_of_the_mean_size": 8.2, "mean_absolute_difference_in_changes_between_members_as_percent_of_their_mean_size": 7.8}, "HSE06 against r²SCAN+rVV10": {"on_each_member's_sign": {"agree": 14, "disagree": 0, "too_close_to_tell": 2}, "on_each_pair's_order": {"agree": 120, "disagree": 0}, "mean_difference": 0.0188, "mean_absolute_difference_as_percent_of_the_mean_size": 4.7, "mean_absolute_difference_in_changes_between_members_as_percent_of_their_mean_size": 5.9}}}, {"quantity": "its charge with the Fermi level in mid-gap", "methods_and_checks": ["Each member is one guest atom in a supercell at one k-point, corrected for the cell's size, and usually by a larger cell in r²SCAN, which in narrow gaps has four. With VASP its structures were searched for in PBEsol and relaxed in r²SCAN, with rVV10 where that is named. The hybrids HSE06 and DD-RSH-CAM, in our DFT code, start mainly from those and from each other's, and r²SCAN's levels are set against HSE06's band edges, so the three aren't independent. Spin–orbit coupling is left out. Where an element has several sites, members may be on different ones. A value that isn't settled is left out, and the members' own records have further doubts. On 104 measured levels r²SCAN was 14% of the gap off on average, which passed our mark. It missed on 3d metals on a site and in Ge. On 105 measured levels HSE06 was 13% of the gap off on average, which passed our mark. It missed on 3d metals on a site, on interstitials and in Ge. On 98 measured levels DD-RSH-CAM was 16% of the gap off on average, which passed our mark. It missed on 3d metals on a site, on interstitials, in Ge, on single acceptors, on interstitial hydrogen and on 3d metals. The tests of the method as it's run here weren't blind: the calculation, and our rules for which values count, were refined after results on those cases had been seen, though nothing was fitted to them. In earlier blind tests against measurement, all three passed our mark on hydrogen and missed it on single donors, and r²SCAN passed it on 3d metals and missed it on single acceptors. In the tallies, a charge of 0 or two equal charges count as too close to tell."], "members": [{"member": "H", "r²SCAN+rVV10": 1.0, "HSE06": 1.0, "DD-RSH-CAM": 1.0}, {"member": "B", "r²SCAN+rVV10": -3.0, "HSE06": 1.0, "DD-RSH-CAM": 1.0}, {"member": "C", "r²SCAN+rVV10": -2.0, "HSE06": -2.0, "DD-RSH-CAM": -2.0}, {"member": "N", "r²SCAN+rVV10": -1.0, "HSE06": -1.0, "DD-RSH-CAM": -1.0}, {"member": "O", "r²SCAN+rVV10": 0.0, "HSE06": 0.0, "DD-RSH-CAM": 0.0}, {"member": "F", "r²SCAN+rVV10": 1.0, "HSE06": 1.0, "DD-RSH-CAM": 1.0}, {"member": "Si", "r²SCAN+rVV10": -2.0}, {"member": "P", "r²SCAN+rVV10": -1.0, "HSE06": -1.0, "DD-RSH-CAM": -1.0}, {"member": "S", "r²SCAN+rVV10": 0.0, "HSE06": 0.0, "DD-RSH-CAM": 0.0}, {"member": "Cl", "r²SCAN+rVV10": 1.0, "HSE06": 1.0, "DD-RSH-CAM": 1.0}, {"member": "Ge", "r²SCAN+rVV10": -2.0}, {"member": "As", "r²SCAN+rVV10": -1.0, "HSE06": -1.0, "DD-RSH-CAM": -1.0}, {"member": "Br", "r²SCAN+rVV10": 1.0, "HSE06": 1.0, "DD-RSH-CAM": 1.0}, {"member": "Sn", "r²SCAN+rVV10": -2.0, "HSE06": -2.0, "DD-RSH-CAM": -2.0}, {"member": "Sb", "r²SCAN+rVV10": -1.0, "HSE06": -1.0, "DD-RSH-CAM": -1.0}, {"member": "Te", "r²SCAN+rVV10": 0.0, "HSE06": 0.0, "DD-RSH-CAM": 0.0}, {"member": "I", "r²SCAN+rVV10": 1.0, "HSE06": 1.0, "DD-RSH-CAM": 1.0}, {"member": "Bi", "r²SCAN+rVV10": -1.0, "HSE06": -1.0, "DD-RSH-CAM": -1.0}], "agreement": {"all methods": {"on_each_member's_sign": {"agree": 12, "disagree": 1, "too_close_to_tell": 3}, "on_each_pair's_order": {"agree": 81, "disagree": 10, "too_close_to_tell": 29}}, "HSE06 against r²SCAN+rVV10": {"on_each_member's_sign": {"agree": 12, "disagree": 1, "too_close_to_tell": 3}, "on_each_pair's_order": {"agree": 81, "disagree": 10, "too_close_to_tell": 29}, "mean_difference": 0.25, "mean_absolute_difference_as_percent_of_the_mean_size": 23.5, "mean_absolute_difference_in_changes_between_members_as_percent_of_their_mean_size": 34.7}, "DD-RSH-CAM against r²SCAN+rVV10": {"on_each_member's_sign": {"agree": 12, "disagree": 1, "too_close_to_tell": 3}, "on_each_pair's_order": {"agree": 81, "disagree": 10, "too_close_to_tell": 29}, "mean_difference": 0.25, "mean_absolute_difference_as_percent_of_the_mean_size": 23.5, "mean_absolute_difference_in_changes_between_members_as_percent_of_their_mean_size": 34.7}}}, {"quantity": "the distance from the guest to its nearest atom at that charge, in Å", "methods_and_checks": ["It is VASP's, in the first supercell, after a search in PBEsol, and wasn't checked against measurement. Each functional relaxes from the last one's structure, and stops once it's predicted to gain under 8 meV more (16 in r²SCAN, after its first step), so distances may be a few hundredths of an Å off its own minimum, or still the last one's."], "members": [{"member": "H", "r²SCAN+rVV10": 2.23}, {"member": "B", "r²SCAN+rVV10": 2.63}, {"member": "C", "r²SCAN+rVV10": 2.61}, {"member": "N", "r²SCAN+rVV10": 2.32}, {"member": "O", "r²SCAN+rVV10": 2.31}, {"member": "F", "r²SCAN+rVV10": 2.52}, {"member": "Si", "r²SCAN+rVV10": 2.83}, {"member": "P", "r²SCAN+rVV10": 2.9}, {"member": "S", "r²SCAN+rVV10": 2.85}, {"member": "Cl", "r²SCAN+rVV10": 3.18}, {"member": "Ge", "r²SCAN+rVV10": 2.87}, {"member": "As", "r²SCAN+rVV10": 2.96}, {"member": "Br", "r²SCAN+rVV10": 3.22}, {"member": "Sn", "r²SCAN+rVV10": 2.99}, {"member": "Sb", "r²SCAN+rVV10": 2.98}, {"member": "Te", "r²SCAN+rVV10": 3.16}, {"member": "I", "r²SCAN+rVV10": 3.28}, {"member": "Bi", "r²SCAN+rVV10": 3.1}]}]}